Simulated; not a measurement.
{"formula": "Cu8GaGe2", "space_group": "Immm", "property": "Bader charges", "method": {"name": "r²SCAN, with Bader's analysis of the density", "program": "our DFT code", "known_error": "In our tests on over 100 crystals, our DFT code's and VASP's mean charges of an element differed by 0.01 e in the median, and by about 0.3 e at most, in perchlorates, where our DFT code's match a calculation with all the electrons."}, "notes": ["Sites are numbered by element in the order of the structure's list, and are given only where an element's atoms differ by 0.05 e or more.", "A Bader charge is not an oxidation state: in a salt it's usually smaller, and in an alloy it also counts how the atoms share the space.", "Our own script averages the atoms' charges, and gives any maximum of the density on a bond between two like atoms of a non-metal or metalloid to those atoms.", "Electrons between the atoms, as in an electride, count as an atom's unless the density has a maximum there."], "values": {"mean_charges_e": {"Cu": 0.01, "Ga": 0.19, "Ge": -0.14}, "charges_of_unlike_sites_e": {"Cu1": 0.0, "Cu2": 0.05, "Cu3": 0.0}, "mean_basin_volumes_Å3": {"Cu": 12.3, "Ga": 13.2, "Ge": 15.1}}, "structure": {"cell": {"a": 3.901, "b": 6.276, "c": 11.563}, "sites": [["Cu", "4g", 0, 0.2776, 0], ["Cu", "4i", 0, 0, 0.1633], ["Cu", "8l", 0, 0.2292, 0.3457], ["Ga", "2b", 0, 0.5, 0.5], ["Ge", "4j", 0.5, 0, 0.3221]], "relaxed_in": "r²SCAN", "starting_structure": "a calculated one from the Alexandria database"}, "ground_state": {"method": "r²SCAN", "program": "our DFT code", "energy_above_hull_meV_per_atom": 57, "magnetic_order": "none"}, "run_times": {"this_property": ["Our DFT code, r²SCAN single point with Bader charges (11 atoms, 675 k-points): 51 s on 16 vCPUs (Intel Xeon)."]}}